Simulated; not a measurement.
{"formula": "VAl13", "space_group": "C2/m", "property": "relaxed structure and formation energy", "method": {"name": "r²SCAN", "program": "dft", "known_error": "On alloys and other crystals with few anions or none in our tests, it missed measured formation enthalpies by 0.05 eV per atom and volumes by 1.5% on average. Its competing phases and elements may have used any of our builds. Put on one zero, their energies agreed within 0.13 meV per atom in nine of ten, but about one magnetic run in fifty ended in another state."}, "notes": ["A learned potential took the relaxation's first steps, and DFT finished it. No distortion of lower symmetry was looked for, except any that an order of spins or orbitals brings, so the crystal may be unstable against one.", "The hull is built from a list of measured and predicted phases of these elements, in the same method. Most of those were relaxed by a learned potential and then loosely by DFT, which in a few left the potential's cell as it was.", "In our tests the cohesive energies of 22 transition metals missed by 0.4 eV per atom on average, and a compound carries its elements' errors in proportion.", "The states at the Fermi level are averaged over about 0.1 eV.", "A label such as Al1 counts that element's sites, in the structure's order.", "The formation energy is relative to bcc V and fcc Al.", "Our list of phases has no other structure of this formula, so none was compared."], "values": {"formation_energy_eV_per_atom": -0.028, "energy_above_hull_meV_per_atom": 68, "cohesive_energy_eV_per_atom": 3.7, "band_gap_eV": 0.0, "states_at_fermi_level_per_eV_per_atom": 0.38, "unenhanced_sommerfeld_coefficient_mJ_per_K2_per_mol_of_atoms": 0.9, "density_g_per_cm3": 2.98, "volume_Å3_per_atom": 16.0, "magnetic_order": "none", "dimensions_of_bonding": 3, "is_polar": false, "nearest_neighbours_Å": {"Al–Al": 2.58, "V–Al": 2.61}, "neighbours": {"V": "12 Al at 2.61 to 2.75 Å [icosahedron]", "Al1": "2 V at 2.61 Å and 10 Al (4 at 2.80, 4 at 2.84 and 2 at 2.88 Å) [icosahedron]", "Al2": "10 Al at 2.60 to 3.05 Å and 1 V at 2.70 Å", "Al3": "10 Al at 2.60 to 2.84 Å", "Al4": "11 Al at 2.71 to 3.24 Å and 1 V at 2.75 Å", "Al5": "11 Al at 2.58 to 3.20 Å and 1 V at 2.63 Å"}, "lowest_mixture_of_other_formulas": [{"formula": "Al", "share_of_atoms": 0.714}, {"formula": "VAl3", "space_group": "I4/mmm", "share_of_atoms": 0.286, "formation_energy_eV_per_atom": -0.336, "structure_is_from": "the Materials Project"}], "energy_above_that_mixture_meV_per_atom": 68}, "structure": {"cell": {"a": 10.803, "b": 8.17, "c": 5.21, "beta": 103.06}, "sites": [["V", "2a", 0, 0, 0], ["Al", "2c", 0, 0, 0.5], ["Al", "4i", 0.2336, 0, 0.8967], ["Al", "4i", 0.3908, 0, 0.5851], ["Al", "8j", 0.0773, 0.2857, 0.8054], ["Al", "8j", 0.1791, 0.1775, 0.2995]], "relaxed_in": "r²SCAN", "before_relaxation": {"source": "a calculated one from the Open Quantum Materials Database", "space_group": "C2/m", "cell": {"a": 10.875, "b": 8.283, "c": 5.256, "beta": 103.4}, "sites": [["V", "2a", 0, 0, 0], ["Al", "2c", 0, 0, 0.5], ["Al", "4i", 0.234, 0, 0.8976], ["Al", "4i", 0.3924, 0, 0.5912], ["Al", "8j", 0.0772, 0.286, 0.8074], ["Al", "8j", 0.1812, 0.1752, 0.3004]]}}, "notes_on_the_results": {"notes": ["The relaxed crystal is itself among the listed phases, one from OQMD.", "No lower state came from starting with parallel or opposed spins. The first, coarse run had moments, which died in the relaxation."]}, "run_times": {"relaxation_and_ground_state": ["The learned potential PET-OMat, first guess at the structure, which DFT may not use (14 atoms): 10 s on 4 vCPUs (AMD EPYC).", "r²SCAN single point, 2 runs (14 atoms): 8 s (180 k-points, light settings) and 11 s (48 k-points, spin-polarised) on 4 vCPUs (AMD EPYC).", "r²SCAN single point, 10 runs: from 5 s (14 atoms, 196 k-points, light settings) to 21 s (28 atoms, 126 k-points, spin-polarised, light settings) on 16 vCPUs (AMD EPYC), summing to 98 s.", "r²SCAN relaxation, 3 runs (14 atoms): from 13 s to 30 s (both of those: 192 k-points, spin-polarised, 8 steps) on 16 vCPUs (AMD EPYC), summing to 58 s.", "r²SCAN single point with band energies (14 atoms, 216 k-points, bands at 297 k-points): 13 s on 16 vCPUs (AMD EPYC).", "Together these used 47 vCPU-minutes."]}}